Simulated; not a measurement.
{"formula": "Y5Mg", "space_group": "C2/m", "property": "Bader charges", "method": {"name": "r²SCAN, with Bader's analysis of the density", "program": "our DFT code", "known_error": "In our tests on over 100 crystals, our DFT code's and VASP's mean charges of an element differed by 0.01 e in the median, and by about 0.3 e at most, in perchlorates, where our DFT code's match a calculation with all the electrons."}, "notes": ["Sites are numbered by element in the order of the structure's list, and are given only where an element's atoms differ by 0.05 e or more.", "A Bader charge is not an oxidation state: in a salt it's usually smaller, and in an alloy it also counts how the atoms share the space.", "Our own script averages the atoms' charges, and gives any maximum of the density on a bond between two like atoms of a non-metal or metalloid to those atoms.", "Electrons between the atoms, as in an electride, count as an atom's unless the density has a maximum there."], "caution": "The crystal's structure or ground state is in some doubt; see the notes after the results.", "structure": {"cell": {"a": 11.993, "b": 5.474, "c": 6.869, "beta": 123.13}, "sites": [["Y", "2a", 0, 0, 0], ["Y", "4i", 0.3056, 0, 0.6622], ["Y", "4i", 0.3531, 0, 0.1972], ["Mg", "2c", 0, 0, 0.5]], "relaxed_in": "r²SCAN", "starting_structure": "a calculated one from the Alexandria database"}, "values": {"mean_charges_e": {"Y": 0.26, "Mg": -1.3}, "charges_of_unlike_sites_e": {"Y1": 0.76, "Y2": -0.33, "Y3": 0.6}, "mean_basin_volumes_Å3": {"Y": 30.7, "Mg": 35.5}}, "ground_state": {"method": "r²SCAN", "program": "our DFT code", "energy_above_hull_meV_per_atom": 66, "magnetic_order": "antiferromagnetic"}, "notes_on_the_results": {"notes": ["The remaining notes are on the crystal's structure and ground state.", "Another structure of this formula, one from Alexandria in space group P4/mmm, lies 32 meV per atom below the crystal.", "Only some starts reach its moments, and DFT often gives such a metal moments that the real one lacks, so this one's may not be real."]}, "run_times": {"this_property": ["Our DFT code, r²SCAN single point with Bader charges, 2 runs (6 atoms, 480 k-points, spin-polarised): 1.8 min each on 16 vCPUs (Intel Xeon)."]}}